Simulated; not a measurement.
{"material": "amorphous La₅₃Zr₄₀Ge₇ oxide", "nominal_atomic_percent": {"Ge": 2.56, "La": 19.38, "O": 63.44, "Zr": 14.63}, "how_its_cells_were_made": "The learned potential PET-MAD-S 1.6 cooled 6 melts of about 101 atoms (starting temperature 3900 to 4500 K) at 86 to 98 K/ps, with its pressure corrected to DFT's, to 45% of their starting temperature, and then to 300 K in a few ps. VASP, in r²SCAN+rVV10 without spin, then relaxed each glass's atoms and volume at 0 K. Springs kept the hot anions from pairing. So fast a quench leaves more disorder than a real glass has, and the composition may really crystallise or unmix.", "cell": "Number 2 of 6. One cell's values scatter about the glass's.", "atoms_in_the_cell": {"Ge": 3, "La": 20, "O": 66, "Zr": 15}, "structure": {"method": "A learned potential's quench, last relaxed in r²SCAN+rVV10 by our DFT code.", "cubic_cell_side_angstrom": 11.547, "positions_angstrom": {"Ge": [[10.15, 7.91, 1.51], [0.22, 5.03, 7.87], [9.61, 7.73, 4.88]], "La": [[6.84, 9.27, 3.0], [9.98, 10.15, 10.9], [7.43, 1.43, 5.75], [3.66, 2.0, 0.13], [9.96, 10.87, 3.56], [0.89, 8.35, 7.76], [7.71, 8.2, 7.82], [6.97, 4.83, 3.99], [1.63, 7.98, 11.49], [4.03, 5.81, 6.4], [7.64, 1.4, 9.63], [2.16, 11.09, 9.65], [1.32, 7.7, 3.97], [3.52, 3.22, 3.67], [1.46, 0.25, 5.68], [4.28, 6.48, 2.17], [3.31, 10.45, 2.49], [11.06, 3.04, 4.86], [9.55, 2.97, 1.49], [9.89, 5.49, 10.41]], "O": [[7.98, 5.17, 0.25], [7.94, 3.2, 7.86], [9.68, 9.34, 8.41], [3.08, 0.8, 7.61], [6.51, 7.7, 9.82], [5.6, 10.97, 1.66], [2.06, 5.56, 3.16], [0.57, 10.66, 7.5], [2.64, 10.0, 4.75], [5.94, 9.99, 8.91], [9.11, 2.79, 10.72], [6.73, 6.63, 2.29], [2.6, 8.26, 2.07], [10.38, 0.44, 5.67], [4.68, 3.89, 1.59], [0.79, 10.99, 3.16], [8.72, 3.43, 5.17], [6.0, 8.65, 0.81], [1.5, 1.94, 3.96], [11.3, 6.53, 0.93], [8.53, 6.46, 5.42], [1.03, 2.44, 6.66], [5.31, 10.81, 6.02], [11.06, 1.04, 0.4], [7.37, 3.22, 2.18], [0.64, 9.39, 9.96], [10.94, 3.8, 8.82], [5.89, 1.64, 7.78], [8.94, 9.23, 1.99], [2.9, 7.15, 9.4], [7.7, 10.88, 10.91], [2.56, 7.6, 5.96], [11.02, 4.23, 2.8], [11.55, 6.46, 8.87], [3.41, 3.53, 9.77], [6.17, 1.79, 0.45], [2.23, 0.16, 0.73], [1.91, 2.94, 1.55], [10.38, 7.4, 3.28], [3.9, 9.29, 10.74], [4.1, 3.46, 6.91], [9.11, 7.67, 11.51], [5.31, 5.82, 11.46], [8.61, 9.17, 4.94], [4.95, 5.59, 8.59], [4.11, 1.26, 2.59], [7.58, 0.23, 3.51], [4.71, 5.31, 4.2], [4.57, 0.3, 10.12], [10.5, 1.47, 2.96], [10.19, 0.59, 9.31], [5.3, 7.88, 7.03], [8.11, 0.06, 7.49], [6.59, 4.92, 6.47], [4.82, 8.54, 3.94], [5.87, 2.48, 4.25], [11.34, 9.15, 1.06], [3.44, 9.67, 7.89], [1.47, 1.8, 9.66], [11.12, 8.11, 5.71], [2.47, 5.74, 0.31], [10.8, 5.0, 6.4], [11.36, 3.9, 0.01], [6.19, 3.46, 10.02], [8.66, 6.12, 8.38], [1.94, 4.86, 7.67]], "Zr": [[0.86, 1.14, 2.06], [2.46, 2.75, 7.97], [11.11, 2.24, 10.25], [5.86, 3.75, 8.04], [8.67, 4.79, 6.87], [7.05, 7.07, 0.16], [0.95, 4.8, 1.55], [5.76, 10.39, 11.19], [4.17, 9.14, 5.75], [4.93, 11.45, 7.9], [4.6, 8.29, 9.03], [6.17, 1.37, 2.49], [3.71, 5.41, 10.2], [6.38, 3.91, 0.43], [10.06, 11.13, 7.55]]}}, "density": {"method": "The volume that VASP's r²SCAN+rVV10 gave after the learned potential's quench.", "known_error": "It was 4% from the measured density (root mean square) in 45 oxide glasses and dense films.", "g_per_cm3": 5.85}, "thermal_conductivity": {"method": "Calculated by the harmonic theory of Allen and Feldman, in r²SCAN+rVV10 without spin, by our plane-wave PAW DFT code. That relaxed the cell's atoms again at its volume, to 0.003 eV/Å, and found its force constants by perturbation theory, at 500 eV and Γ. They were interpolated to 4×4×4 wavevectors, with the long-ranged forces of the Born charges. A mode's diffusivity sums its couplings to the others by the heat flux, and we gave that sum's delta function a Gaussian's standard deviation of 0.93 meV, which is four spacings of the lower half of the modes. The modes have Bose–Einstein statistics, and the structure is frozen at every temperature. Anharmonicity, the long free paths of sound waves, any electrons' heat and a film's interfaces are left out.", "known_error": "It usually reads low, and it failed its check on films. For about 55 bulk oxide glasses at room temperature, it gave a median 0.8 of the measured value, and 0.65 to 1.1 for eight in ten. About a quarter of those were measured as diffusivities, which we multiplied by our own heat capacities. For 19 oxide and nitride films the median was 0.8 too, but that range was 0.5 to 1.6, and it predicted the changes between one laboratory's films no better than assuming none. In–Zn and In–Ga–Zn oxides read 0.45 to 0.75, and no oxide of Hf or Zr could be checked. Other temperatures are nearly unchecked, and the cold values can be much lower still, as Si₃N₄'s was at 100 K.", "cautions": ["Some of these results are doubtful; see the notes after them."], "at_300_k_w_per_m_k": 0.762, "along_x_y_and_z_at_300_k_w_per_m_k": [0.751, 0.783, 0.75], "by_temperature_w_per_m_k": {"100 K": 0.415, "150 K": 0.556, "200 K": 0.653, "250 K": 0.718, "300 K": 0.762, "400 K": 0.814, "500 K": 0.841, "600 K": 0.858}, "notes_on_the_results": {"cautions": ["In this cell, some interpolated modes away from Γ are imaginary, and are left out."]}}, "dielectric_response": {"method": "Perturbation theory in r²SCAN+rVV10 by our DFT code, on a shifted 2×2×2 mesh, with the ions' part from the harmonic modes at Γ. One soft mode can dominate that part in a cell.", "known_error": "These weren't themselves checked against measurements. In 356 oxide cells both constants were a median 2% above those of a method in VASP, whose static constant erred by about 25% against measured oxides. That one was 1.6 to 1.8 times too high for five of nine films with much La or Zr, and only 0.4 to 0.6 of the four highest measured constants, those of Nb₂O₅, SrTa₂O₆, LaLuO₃ and a bismuth borate.", "electronic_dielectric_constant": 4.29, "static_dielectric_constant": 22.2, "mean_born_charges_e": {"Ge": 3.53, "La": 4.16, "O": -2.55, "Zr": 4.98}}, "run_times": ["r²SCAN+rVV10 relaxation, perturbation theory with a field and Allen–Feldman sums in our DFT code (104 atoms): 753 s on 16 vCPUs (AMD EPYC)."]}